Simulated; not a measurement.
{"formula": "U2Tc3Si5", "space_group": "P4/mnc", "property": "altermagnetism and spin splitting", "method": {"name": "r²SCAN", "program": "The DFT code and BoltzTraP2 26.3.1", "known_error": "Its classing of a given order agreed with a second analysis for all 137 antiferromagnets in our tests, and r²SCAN overstated the largest splitting by 40% in the one metal that we set against photoemission (Yang et al., arXiv:2405.12575)."}, "notes": ["These values belong to the calculated collinear order, which may well not be the real one, and another order would have others.", "In the calculated order, spins are opposed in all of the U–U pairs at 3.84 Å and in none at 4.02 Å. The real crystal's pattern can be another.", "The remaining notes are on the crystal's structure and ground state.", "A partly filled 5f shell has several states in r²SCAN, and a calculation can end in one that is up to 0.1 eV per atom above the lowest, with another gap and another ranking of the magnetic orders. In our tests, r²SCAN's volumes for metals with moments on uranium ran from 4% too small to 7% too large.", "The moments on uranium are the spins alone, without the orbital moment, which opposes the spin and is usually as large or larger. The real moments on uranium, and their order, may be quite different, and in many such metals they vanish.", "DFT can miss strong correlation in the 5f bands of uranium, so the real states at the Fermi level may be quite different.", "r²SCAN can give a metal moments that are too large, or that the real one lacks, and can choose the wrong order."], "caution": "The crystal's structure or ground state is in some doubt; see the notes after the results.", "values": {"is_altermagnet": true, "largest_spin_moment_within_a_sphere_μB": 2.05, "wave_type": "d", "mean_splitting_in_the_top_1_eV_of_filled_states_eV": 0.017, "mean_splitting_in_the_bottom_1_eV_of_empty_states_eV": 0.02, "largest_splitting_in_those_filled_states_eV": 0.112, "largest_spin_polarisation_of_a_current_percent": null, "is_clearly_below_other_sorts_of_order": false, "best_other_order_less_best_altermagnet_meV_per_magnetic_atom": 3.6}, "structure": {"cell": {"a": 10.987, "c": 5.453}, "sites": [["U", "8h", 0.0742, 0.2357, 0], ["Tc", "4d", 0, 0.5, 0.25], ["Tc", "8h", 0.3561, 0.6236, 0], ["Si", "4e", 0, 0, 0.2459], ["Si", "8g", 0.1725, 0.6725, 0.25], ["Si", "8h", 0.1848, 0.4762, 0]], "relaxed_in": "r²SCAN", "starting_structure": "a calculated one from the Materials Project"}, "ground_state": {"method": "r²SCAN", "program": "dft", "energy_above_hull_meV_per_atom": 0, "magnetic_order": "antiferromagnetic", "kind_of_order_is_decided_in_this_method": false}, "notes_on_the_results": {"notes": ["It is an altermagnet, of d-wave type. No translation or inversion takes one spin's atoms to the other's, but a fourfold rotation does. So the two spins' bands are split, with a sign that changes across two surfaces through Γ. Of the orders that were searched, the best that isn't an altermagnet lies within 4 meV per U of it, which is too close to rank. An order that alternates from cell to cell is no altermagnet. For each of the 5 distinct ways to double the cell, the one that is most like this order was also run, with no atom moved from this order's own relaxed structure. The lowest of those, which alternates across the (001) planes, lies 12 meV per U higher. The energy that is given for the best other order counts the lowest of the doubled cells too.", "The splittings leave out spin–orbit coupling, and are between each band and the same band of the other spin at its k-point. A mean splitting is over a mesh of 251 k-points that is skewed to keep off the planes where symmetry allows no splitting. The largest splitting found in the top 1 eV of the filled states is 0.11 eV, between −1.07 and −0.95 eV from the Fermi level, at a point near k = (0.24, 0.22, 0.27). Bands are paired in order of energy, which understates a splitting where they cross. By BoltzTraP2, at 300 K and with one relaxation time for both spins, a current is polarised by 4% at most, which is less than the k-mesh resolves. Here k is in the reciprocal axes of the conventional cell.", "The remaining notes are on the crystal's structure and ground state.", "Learned potentials relaxed some other structures of this formula and put them higher, and DFT didn't calculate them, so one may still be lower.", "The magnetic order is undecided, since the lowest states are too close to rank with confidence."]}, "run_times": {"this_property": ["r²SCAN single point with band energies (40 atoms, 160 k-points, bands at 125 k-points, spin-polarised): 6.5 min on 16 vCPUs (AMD EPYC).", "BoltzTraP2, band interpolation and Boltzmann transport for one spin (40 atoms, 23 bands, 72 irreducible k-points): 2 s on 16 vCPUs (AMD EPYC).", "r²SCAN single point, 6 runs (spin-polarised): from 52 s (40 atoms, 96 k-points) to 8.3 min (80 atoms, 48 k-points) on 16 vCPUs (AMD EPYC), summing to 23 min.", "Together these used 8.0 vCPU-hours."]}}